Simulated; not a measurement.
{"formula": "Ta2NiS5", "space_group": "Cmcm", "property": "relaxed structure and ground state", "method": {"name": "LDA", "program": "dft", "in_general": "The crystal is relaxed with density functional theory in a plane-wave PAW code, using LDA, the local density approximation, with spin. DFT starts from a learned potential's guess (PET-MAD or PET-OMat) where that lies near the starting structure, and from the starting structure too where the guess goes far. A few collinear magnetic orders are tried wherever a moment survives, and the relaxation keeps the starting symmetry unless such an order lowers it. All this is at 0 K, for perfectly ordered crystals, without zero-point energy, spin–orbit coupling, a Hubbard U or long-range dispersion forces.", "caveats": ["Its PAW files were made for PBE, and in tests two programs' LDA formation energies typically differed by 0.01 eV per atom, and by 0.02 in oxides."]}, "values": {"volume_Å3_per_atom": 18.49, "density_g_per_cm3": 6.52, "formation_energy_eV_per_atom": -1.013, "band_gap_eV": 0.0, "magnetic_order": "none"}, "structure": {"cell": {"a": 3.331, "b": 11.948, "c": 14.863}, "sites": [["Ni", "4c", 0, 0.1983, 0.25], ["Ta", "8f", 0, 0.2785, 0.6072], ["S", "4c", 0, 0.8202, 0.25], ["S", "8f", 0, 0.0811, 0.1375], ["S", "8f", 0, 0.3556, 0.0496]], "relaxed_in": "LDA", "starting_structure": "a calculated one from the Materials Project", "before_relaxation": {"space_group": "Cmcm", "cell": {"a": 3.43, "b": 12.67, "c": 15.162}, "sites": [["Ni", "4c", 0, 0.1992, 0.25], ["Ta", "8f", 0, 0.2782, 0.609], ["S", "4c", 0, 0.8138, 0.25], ["S", "8f", 0, 0.0904, 0.1361], ["S", "8f", 0, 0.3467, 0.0501]]}}, "notes_on_the_results": {"notes": ["Relaxed Ta₂NiS₅: space group Cmcm, 16 atoms in the primitive cell, 18.49 Å³ per atom, 6.52 g/cm³", "Neighbours: Ni has 4 S (2 at 2.18 and 2 at 2.21 Å) and 4 Ta at 2.71 Å [NiS₄ tetrahedron, angles 98 to 115°]. Ta has 6 S at 2.41 to 2.51 Å and 2 Ni at 2.71 Å [TaS₆ octahedron, angles 85 to 100°]. S1 has 2 Ni at 2.21 Å and 2 Ta at 2.43 Å. S2 has 1 Ni at 2.18 Å and 2 Ta at 2.41 Å. S3 has 3 Ta (2 at 2.46 and 1 at 2.51 Å). The shortest Ni–Ni distance is 3.33 Å and Ta–Ta 3.33 Å.", "The strongest bonds, judged by their lengths, form layers, and the shortest contact between those is S–S at 3.43 Å.", "Formation energy: −1.013 eV per atom, from ferromagnetic fcc Ni (space group Fm-3m), bcc Ta (space group Im-3m) and orthorhombic S₈ (space group Fddd).", "Magnetism: no moments. No lower state came from starting with parallel or opposed spins.", "Band gap (LDA): none, as the valence and conduction bands overlap, by at least 0.14 eV. The density of states at the Fermi level, averaged over about 0.1 eV, is 0.18 per eV per atom."]}, "run_times": {"this_calculation": ["LDA single point, 3 runs (16 atoms): from 10 s (40 k-points, spin-polarised) to 15 s (225 k-points, light settings) on 4 vCPUs (AMD EPYC), summing to 38 s.", "LDA single point, 8 runs (spin-polarised, light settings): from 6 s (16 atoms, 225 k-points) to 41 s (32 atoms, 80 k-points) on 16 vCPUs, summing to 2.2 min.", "LDA relaxation, 3 runs (16 atoms): from 9 s (160 k-points, 2 steps) to 20 s (160 k-points, 9 steps) on 16 vCPUs, summing to 45 s.", "LDA single point with band energies, 2 runs (16 atoms, 160 k-points): 17 s (bands at 188 k-points) and 27 s (bands at 505 k-points) on 16 vCPUs (Intel Xeon).", "LDA single point with band energies, 2 runs (16 atoms, 160 k-points): 11 s (bands at 7 k-points) and 12 s (bands at 24 k-points) on 4 vCPUs (AMD EPYC).", "Together these used 62 vCPU-minutes."]}}